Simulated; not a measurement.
{"formula": "Sc2Ti2O7", "space_group": "C2/m", "property": "large polarons", "method": {"name": "r²SCAN, by Fröhlich's model and Feynman's solution of it, from the band masses, the Born charges and the vibrations at Γ", "program": "dft", "known_error": "In our tests on six simple semiconductors and halides, the electrons' coupling lay within 20% of the value that follows from measurements in five (listed by Devreese, arXiv:cond-mat/0004497) and was half of it in CuCl (whose measured phonon we took from memory), and holes, edges of d or f bands and compounds of Pb, Bi or Po weren't tested."}, "notes": ["Masses are in electron masses, at the polar phonons' energy from each band edge, and α is the Fröhlich coupling. The model leaves out short-range forces, which can trap a carrier whatever its α.", "Here k is in the reciprocal vectors of the cell that is given.", "The remaining notes are on the crystal's structure and ground state.", "In a wide-gap oxide of Ti, V, Nb, Ta, Mo or W, the gap in r²SCAN is typically 0 to 15% below the measured edge of absorption, by our tests."], "structure": {"cell": {"a": 6.365, "b": 8.891, "c": 5.171, "beta": 100.38}, "sites": [["Sc", "4g", 0, 0.3126, 0], ["Ti", "4i", 0.2541, 0, 0.395], ["O", "2c", 0, 0, 0.5], ["O", "4i", 0.4318, 0, 0.7314], ["O", "8j", 0.2288, 0.1724, 0.1996]], "relaxed_in": "r²SCAN", "starting_structure": "a calculated one from the Materials Project"}, "values": {"electron_frohlich_coupling": 4.7, "electron_polaron_binding_meV": null, "electron_polaron_mass_m_e": null, "hole_frohlich_coupling": null, "hole_polaron_binding_meV": null, "hole_polaron_mass_m_e": null, "mean_longitudinal_polar_phonon_meV": 88}, "ground_state": {"method": "r²SCAN", "program": "dft", "energy_above_hull_meV_per_atom": 10, "magnetic_order": "none"}, "notes_on_the_results": {"notes": ["ε∞ is 4.28 and ε₀ is 15.1, and 1/ε∞ − 1/ε₀, as a mean over directions, is 0.166. The longitudinal polar modes that screen most lie between 53 and 120 meV.", "Electrons, at a point near k = (0.07, 0, −0.34): the conductivity mass is 5.4, and α uses ⟨√m⟩² = 4.9. Summed over the polar modes, α is 4.70, and with a mean phonon of 88 meV the length √(ħ/2mω) is 3.0 Å. The polaron is bound by 442 meV, and its mass is 20. With the band's anisotropy, the coupling adds to the polaron's mass, to first order, as α = 5.21 would in a round band. By direction and band, the masses run from about 2.9 to 13 or more, so one mass stands for them only roughly. The polaron's binding and mass count as no value, and α is rough, since the length is too short for a model that treats the crystal as a continuum. Many carriers would lie further from the edge than the band was followed, so the conductivity mass and the polaron's mass are rough. Another valley at a point near k = (0.44, 0, −0.14), 0.09 eV further from the gap, is left out.", "Holes, at the zone-boundary point k = (0, 1, 0.5): the conductivity mass is 1.7, and α uses ⟨√m⟩² = 1.9. Summed over the polar modes, α is 2.87, and with a mean phonon of 88 meV the length √(ħ/2mω) is 4.8 Å. The polaron is bound by 262 meV, and its mass is 3.7. With the band's anisotropy, the coupling adds to the polaron's mass, to first order, as α = 3.60 would in a round band. By direction and band, the masses run from about 0.71 to 3.8 or more, so one mass stands for them only roughly. So heavy a carrier, with so short a length, may really be a small polaron, which this model doesn't describe. None of these numbers for the holes counts as a value, since in r²SCAN another valley at the zone-boundary point k = (0.5, 0.5, −0.5), or a flat stretch of the band, lies within 0.05 eV of their edge, and the model leaves that out.", "Each band within 0.12 eV of an edge is calculated out to 0.4 Å⁻¹ from it, and interpolated smoothly between the calculated directions. The conductivity mass is from the carriers' mean squared speed in those bands, by Boltzmann's weights. Their kT is set to two fifths of the phonons' energy, so that a parabolic band's current would be carried at that energy.", "For the coupling and the range of masses, a band is taken as a parabola in each direction, which understates α and the polaron's mass where it flattens further out. Where it doesn't reach the phonons' energy, the parabola is fitted where it comes nearest to that, and is rough. In the coupling, a split-off band counts by its Boltzmann factor at 300 K, or is left out if it's over 0.04 eV away and flat in some direction. A polaron's mass is the conductivity mass times the factor that Feynman's whole solution gives for the ellipsoid that best fits its band."]}, "run_times": {"this_property": ["r²SCAN DFPT Γ-point phonons, permittivity and Born charges with their ground state (11 atoms, 75 k-points, 144-point k-mesh for the field's response in a reduced basis): 4.2 min on 16 vCPUs (AMD EPYC).", "r²SCAN single point with band energies (11 atoms, 75 k-points, bands at 197 k-points): 5 s on 16 vCPUs (AMD EPYC).", "r²SCAN single point with band energies, 8 runs (11 atoms, 75 k-points): from 7 s (bands at 1 k-point) to 12 s (bands at 105 k-points) on 4 vCPUs (Intel Xeon), summing to 72 s.", "Together these used 73 vCPU-minutes."]}}